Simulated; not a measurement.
{"formula": "Y8PtP3Te4", "space_group": "R-3m", "property": "relaxed structure and formation energy", "method": {"name": "r²SCAN+rVV10", "program": "dft", "known_error": "On compounds with a large volume per atom in our tests, it missed measured formation enthalpies by 0.06 eV per atom and volumes by 1.7% on average. Its competing phases and elements may have used any of our builds. Put on one zero, their energies agreed within 0.13 meV per atom in nine of ten, but about one magnetic run in fifty ended in another state."}, "notes": ["A learned potential took the relaxation's first steps, and DFT finished it. No distortion of lower symmetry was looked for, except any that an order of spins or orbitals brings, so the crystal may be unstable against one.", "The values with spin–orbit coupling rest on a further run, with no atom moved and the spins started along c. All the others leave it out.", "The hull is built from a list of measured and predicted phases of these elements, in the same method. Most of those were relaxed by a learned potential and then loosely by DFT, which in a few left the potential's cell as it was.", "In our tests the cohesive energies of 22 transition metals missed by 0.4 eV per atom on average, and a compound carries its elements' errors in proportion.", "The states at the Fermi level are averaged over about 0.1 eV.", "A label such as Y1 counts that element's sites, in the structure's order.", "Our list of phases has no other structure of this formula, so none was compared."], "caution": "Some of these results are doubtful; see the notes after them.", "values": {"formation_energy_eV_per_atom": -1.694, "energy_above_hull_meV_per_atom": 53, "cohesive_energy_eV_per_atom": 5.54, "band_gap_eV": 0.0, "states_at_fermi_level_per_eV_per_atom": 0.47, "unenhanced_sommerfeld_coefficient_mJ_per_K2_per_mol_of_atoms": 1.1, "density_g_per_cm3": 6.01, "volume_Å3_per_atom": 26.06, "magnetic_order": "ferromagnetic", "kind_of_order_is_decided_in_this_method": false, "net_moment_μB_per_formula_unit": 1.18, "formation_energy_with_spin_orbit_eV_per_atom": -1.69, "band_gap_with_spin_orbit_eV": 0.0, "states_at_fermi_level_with_spin_orbit_per_eV_per_atom": 0.51, "dimensions_of_bonding": 3, "is_polar": false, "nearest_neighbours_Å": {"Y–P": 2.82, "Y–Pt": 2.82, "Y–Te": 3.12}, "neighbours": {"Y1": "3 P at 2.82 Å and 3 Te at 3.13 Å [YP₃Te₃ octahedron, angles 83 to 95°]", "Y2": "1 Pt at 2.82 Å, 2 P at 2.82 Å and 3 Te (2 at 3.12 and 1 at 3.13 Å)", "Pt": "6 Y at 2.82 Å [octahedron, angles 85 to 95°]", "P": "6 Y at 2.82 Å", "Te1": "6 Y at 3.13 Å", "Te2": "6 Y (4 at 3.12 and 2 at 3.13 Å)"}, "shortest_distances_of_other_pairs_Å": {"Y–Y": 3.82}, "lowest_mixture_of_other_formulas": [{"formula": "Y2PTe", "space_group": "P6_3/mmc", "share_of_atoms": 0.75, "formation_energy_eV_per_atom": -1.838, "structure_is_by_analogy": true}, {"formula": "Y6PtTe5", "space_group": "C2/m", "share_of_atoms": 0.15, "formation_energy_eV_per_atom": -1.583, "structure_is_from": "Alexandria"}, {"formula": "YPt", "space_group": "Pnma", "share_of_atoms": 0.1, "formation_energy_eV_per_atom": -1.322, "structure_is_from": "the Materials Project"}], "energy_above_that_mixture_meV_per_atom": 53}, "structure": {"cell": {"a": 8.304, "c": 20.942}, "sites": [["Y", "6c", 0, 0, 0.2627], ["Y", "18h", 0.1671, 0.8329, 0.5956], ["Pt", "3a", 0, 0, 0], ["P", "9e", 0.5, 0, 0], ["Te", "3b", 0, 0, 0.5], ["Te", "9d", 0.5, 0, 0.5]], "relaxed_in": "r²SCAN+rVV10", "before_relaxation": {"source": "a calculated one from the Alexandria database", "space_group": "R-3m", "cell": {"a": 8.333, "c": 21.096}, "sites": [["Y", "6c", 0, 0, 0.2634], ["Y", "18h", 0.1659, 0.8341, 0.5957], ["Pt", "3a", 0, 0, 0], ["P", "9e", 0.5, 0, 0], ["Te", "3b", 0, 0, 0.5], ["Te", "9d", 0.5, 0, 0.5]]}}, "notes_on_the_results": {"notes": ["Through its 3 P and 3 Te, Y1 shares edges with 12 Y, and corners with 6 Y (Y–P/Te–Y 180°). Through its 2 P and 3 Te, Y2 shares edges with 8 Y, and corners with 9 Y (Y–P/Te–Y 83 to 180°). That count leaves out Pt.", "The formation energy is relative to hcp Y (ferromagnetic in r²SCAN+rVV10, unlike the real metal; the moments lower that metal by about 40 meV per Y atom), fcc Pt, black P (measured enthalpies usually start from red P or else from white P, which lies higher) and trigonal Te.", "The magnetic order is undecided, since a rougher run with opposed spins, which are slight within the atomic spheres, ended near or below parallel spins and wasn't followed up. DFT often gives a metal weak moments that the real one lacks, so this one's may not be real."]}, "run_times": {"relaxation_and_ground_state": ["The learned potential PET-MAD, first guess at the structure, which DFT may not use (16 atoms): 13 s on 4 vCPUs (AMD EPYC).", "r²SCAN+rVV10 single point, 2 runs (16 atoms): 23 s (108 k-points, light settings) and 30 s (3×3×3 k-mesh, spin-polarised) on 4 vCPUs (Intel Xeon).", "r²SCAN+rVV10 single point, 10 runs: from 7 s (16 atoms, 98 k-points, spin-polarised, light settings) to 75 s (16 atoms, 8×8×8 k-mesh, spin-polarised) on 16 vCPUs, summing to 3.2 min.", "r²SCAN+rVV10 relaxation (16 atoms, 98 k-points, spin-polarised, 6 steps): 14 s on 16 vCPUs (AMD EPYC).", "r²SCAN+rVV10 single point with band energies (16 atoms, 8×8×8 k-mesh, bands at 65 k-points, spin-polarised): 36 s on 16 vCPUs (AMD EPYC).", "r²SCAN+rVV10 single point with density of states (16 atoms, 4×4×4 k-mesh, 8×8×8 k-mesh for the density of states, spin-polarised): 23 s on 16 vCPUs (AMD EPYC).", "r²SCAN+rVV10+SOC single point with density of states (16 atoms, 4×4×4 k-mesh, 8×8×8 k-mesh for the density of states): 1.7 min on 16 vCPUs (Intel Xeon).", "Together these used 1.7 vCPU-hours."]}}